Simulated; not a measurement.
{"formula": "MgCd4S5", "space_group": "R3m", "property": "point defect", "of": {"defect": "Mn on Mg's site"}, "method": {"name": "HSE06 supercell at one k-point, with the atoms held where r²SCAN+rVV10 left them after a search in PBEsol, and corrected for its size", "program": "VASP 6.6.1, with our DFT code for the band gap and the permittivities, and pydefect 0.10.1 for the correction", "known_error": "Twelve levels of V to Ni in five semiconductors, none an oxide or halide, lay 0.2 eV too near the valence band on average and up to 0.75."}, "notes": ["Charges from +3 to −1 were calculated, in a supercell of 70 atoms whose images lie 10.9 Å apart. There, at one mean-value k-point, away from Γ, VASP relaxed 25 defect structures with PBEsol, and then, with r²SCAN+rVV10, the best at each charge that the defect held. A relaxation stops, often at its first step in the second functional, once it is predicted to gain under 4 meV more in the first or 8 meV in the second, and that gain is counted. One that runs out of steps may have up to 50 meV left. The size correction (after Kumagai and Oba) uses a static permittivity of 8.2 to 8.3 by axis.", "Where Mn has a partly filled d or f shell, its levels are less sure, since its structures and spins are r²SCAN's, and a hybrid too can misplace such a shell.", "Only the nearest neighbours are listed, so longer bonds may be left out.", "The remaining notes are on the crystal's structure and ground state.", "The gap in r²SCAN+rVV10 is typically 20 to 30% too narrow, by our tests."], "structure": {"cell": {"a": 4.108, "c": 50.325}, "sites": [["Mg", "3a", 0, 0, 0], ["Cd", "3a", 0, 0, 0.2], ["Cd", "3a", 0, 0, 0.398], ["Cd", "3a", 0, 0, 0.6008], ["Cd", "3a", 0, 0, 0.7991], ["S", "3a", 0, 0, 0.1497], ["S", "3a", 0, 0, 0.3476], ["S", "3a", 0, 0, 0.5506], ["S", "3a", 0, 0, 0.7488], ["S", "3a", 0, 0, 0.9515]], "relaxed_in": "r²SCAN+rVV10", "starting_structure": "a calculated one from the Alexandria database"}, "values": {"host_band_gap_eV": 2.39, "stable_charges": [0], "transition_levels": []}, "ground_state": {"method": "r²SCAN+rVV10", "program": "our DFT code", "energy_above_hull_meV_per_atom": 16, "magnetic_order": "none"}, "notes_on_the_results": {"notes": ["VASP then ran HSE06 on two of the defect's structures and on the perfect cell, with the atoms held. Those are the states that were stable in r²SCAN or might become so, and the hybrid hasn't tested any other charge. The valence-band top is the perfect cell's highest level, moved by r²SCAN's step from its k-point to the true top, and the gap of 2.4 eV is HSE06's by our DFT code.", "The defect is neutral at every Fermi level, with no level found in the gap. No positive state was found to be stable in the gap (though the crossing (+1/0) lies only 0.21 eV inside the valence band). No negative state was found to be stable in the gap.", "Counting from the valence-band top, the study from r²SCAN+rVV10's energies, in the same gap, has no level in the gap.", "At a charge of 0, with five unpaired electrons and 98% of the atoms' spin on one Mn, it has 4 S at 2.41 to 2.46 Å, where Mg had 4 S at 2.44 to 2.48 Å."]}, "run_times": {"this_property": ["Our DFT code, r²SCAN single point, 2 runs (10 atoms): 7 s (49 k-points) and 14 s (196 k-points) on 4 vCPUs (AMD EPYC).", "Our DFT code, r²SCAN single point with band energies, 3 runs (10 atoms): from 8 s (49 k-points, bands at 3 k-points) to 14 s (49 k-points, bands at 28 k-points) on 4 vCPUs (AMD EPYC), summing to 35 s.", "Our DFT code, HSE06 single point (10 atoms, 49 k-points): 30 s on 16 vCPUs (AMD EPYC).", "Our DFT code, r²SCAN DFPT Γ-point phonons, permittivity and Born charges with their ground state (10 atoms, 100 k-points, further k-points of its own for the field's response): 67 s on 16 vCPUs (AMD EPYC).", "pydefect, finite-size charge corrections, 24 runs: 2 to 4 s each on 4 vCPUs, summing to 57 s.", "Its runs, timed or not, include those on the perfect crystal, and the semilocal search for the defect's structures."]}}